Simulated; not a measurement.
{"formula": "ScTiAl2", "space_group": "P4/mmm", "property": "orbital make-up of the electronic states", "method": {"name": "r²SCAN, with Löwdin's projections of the states", "program": "our DFT code", "known_error": "In our tests on 61 crystals, our DFT code and VASP agreed within 0.05 eV on a centre and 1 point on a share nine times in ten, but another choice of orbitals often changes a share by 10 to 60% of itself, and typically moves a centre by 0.1 eV, or by 0.3 for an early metal's d and 0.7 for a metal's p."}, "notes": ["Our DFT code projects the states on free atoms' orbitals, made orthogonal by Löwdin's method, and our own script averages over energy, so counts and shares are approximate.", "A shell's centre is the mean energy of the middle 80% of its filled states, over all its element's atoms, and its marks are the means around their 10% and 90% points. Its count includes its share of the bonds, so a formally empty shell has one too.", "Energies are from the Fermi level, and states are counted down to −17 eV. A shell may have gaps between its marks, so its centre is a mean and needn't be a level. Weight in a distant band can pull a mark far out, and the centre too.", "Densities of states are of both spins, and are converged to about 5%, except beside narrow peaks and in dips. Those at the Fermi level are averaged over about 0.1 eV, so beside a steep edge they take in its tail.", "The rest of the states lies in shells that aren't named, such as most elements' outer s, or in no orbital, as between the atoms. Most metals' empty p shells aren't projected on, so their neighbours' counts and shares take in part of that weight.", "The d shell of Sc is wide enough to take in part of the neighbours' states, so its weight in the filled states and at the Fermi level can be too high."], "caution": "The crystal's structure or ground state is in some doubt; see the notes after the results.", "structure": {"cell": {"a": 2.916, "c": 8.273}, "sites": [["Sc", "1a", 0, 0, 0], ["Ti", "1b", 0, 0, 0.5], ["Al", "2h", 0.5, 0.5, 0.2642]], "relaxed_in": "r²SCAN", "starting_structure": "a calculated one from the Alexandria database"}, "values": {"filled_shells": {"Sc 3d": {"electrons_per_atom": 2.0, "centre_eV": -1.61, "lower_mark_eV": -4.4, "upper_mark_eV": -0.2}, "Ti 3d": {"electrons_per_atom": 3.0, "centre_eV": -1.46, "lower_mark_eV": -4.0, "upper_mark_eV": -0.2}, "Al 3p": {"electrons_per_atom": 2.4, "centre_eV": -2.77, "lower_mark_eV": -6.2, "upper_mark_eV": -0.8}}, "states_at_the_fermi_level_per_eV_per_atom": 0.78, "mean_states_per_eV_per_atom_in_ranges_from_the_fermi_level": {"−1.5 to 0 eV": 0.69, "−0.3 to 0 eV": 0.69, "0 to 0.3 eV": 0.7, "0 to 1.5 eV": 0.76}, "shares_at_the_fermi_level_percent": {"Ti 3d": 46, "Sc 3d": 32, "Al 3p": 14, "the rest": 7}, "states_at_the_fermi_level_per_eV_per_atom_of_its_element": {"Sc 3d": 1.01, "Ti 3d": 1.42, "Al 3p": 0.22}}, "ground_state": {"method": "r²SCAN", "program": "our DFT code", "energy_above_hull_meV_per_atom": 25, "magnetic_order": "ferrimagnetic", "kind_of_order_is_decided_in_this_method": false}, "notes_on_the_results": {"notes": ["Within 1.5 eV of the Fermi level the density of states, per eV and atom and averaged over about 0.1 eV, is highest (1.09) at the upper end of that range. Within 1.5 eV of the Fermi level it is lowest (0.50) at −0.85 eV.", "The remaining notes are on the crystal's structure and ground state.", "DFT often gives a metal weak moments that the real one lacks, so this one's may not be real."]}, "run_times": {"this_property": ["Our DFT code, r²SCAN single point with density of states (4 atoms, 720 k-points, 3,872-point k-mesh for the density of states, spin-polarised): 36 s on 4 vCPUs (AMD EPYC).", "Our DFT code, r²SCAN single point with density of states (4 atoms, 2,268 k-points, 3,872-point k-mesh for the density of states, spin-polarised): 27 s on 16 vCPUs (AMD EPYC).", "Together these used 9.6 vCPU-minutes."]}}